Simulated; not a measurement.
{"formula": "NiRhPd", "space_group": "I4mm", "property": "plasma frequency and Fermi velocity", "method": {"name": "r²SCAN", "program": "The DFT code and BoltzTraP2 26.3.1", "known_error": "In our tests on 28 metals, its plasma frequencies missed the measured ones by 13% in the median and were mostly too high, most of all in the magnets Fe and FeSn, at 1.7 and 2.6 times the measured."}, "notes": ["BoltzTraP2 interpolated the bands from 456 irreducible k-points. The sums over the Fermi surface are at 300 K, without spin–orbit coupling. The plasma frequency is Drude's, unscreened. All electrons are taken to have one mean free path λ, which isn't calculated. Correlations that make electrons heavier are left out.", "These are the figures of the magnetic order that is given, and can change much with that order.", "The remaining notes are on the crystal's structure and ground state.", "r²SCAN can give a metal moments that are too large, or that the real one lacks, and can choose the wrong order."], "caution": "The crystal's structure or ground state is in some doubt; see the notes after the results.", "values": {"plasma_frequency_eV": 6.52, "rms_fermi_velocity_1e5_m_per_s": 4.85, "resistivity_times_mean_free_path_1e-16_ohm_m2": 6.71, "lowest_plasma_frequency_eV": 5.6, "highest_plasma_frequency_eV": 6.94, "resistivity_times_mean_free_path_along_best_axis_1e-16_ohm_m2": 5.64, "resistivity_times_mean_free_path_along_worst_axis_1e-16_ohm_m2": 10.8, "spin_polarisation_of_current_percent": 19}, "structure": {"cell": {"a": 2.685, "c": 11.058}, "sites": [["Ni", "2a", 0, 0, 0], ["Rh", "2a", 0, 0, 0.3479], ["Pd", "2a", 0, 0, 0.6645]], "relaxed_in": "r²SCAN", "starting_structure": "a calculated one from the Alexandria database"}, "ground_state": {"method": "r²SCAN", "program": "dft", "energy_above_hull_meV_per_atom": 38, "magnetic_order": "ferromagnetic"}, "notes_on_the_results": {"notes": ["The plasma frequency is 6.94 eV in the ab plane and 5.60 along c, with a root mean square of 6.52.", "The resistivity times λ is 5.64 × 10⁻¹⁶ Ω m² in the ab plane and 10.8 along c, with a harmonic mean of 6.71.", "The mean plasma frequency is 5.03 eV for the majority spin and 4.15 eV for the minority spin, which add in squares. In these sums the two spins have 0.17 and 0.75 states per eV and atom, with root-mean-square velocities of 8.62 and 3.42 × 10⁵ m/s. With one relaxation time, the current's spin polarisation is 19%, in favour of the majority spin.", "The remaining notes are on the crystal's structure and ground state.", "The ground state leaves out spin–orbit coupling, which is strong on Rh, and can change or remove the moments, and with them the order and any gap."]}, "run_times": {"this_property": ["r²SCAN single point with band energies, 2 runs (3 atoms, 5,400 k-points, spin-polarised): 43 s (bands at 161 k-points) and 55 s (bands at 320 k-points) on 4 vCPUs (AMD EPYC).", "r²SCAN single point with band energies (3 atoms, 5,400 k-points, bands at 456 k-points, spin-polarised): 22 s on 16 vCPUs (AMD EPYC).", "BoltzTraP2, band interpolation and Boltzmann transport, 2 runs (3 atoms, 16 bands): 33 s (456 irreducible k-points) and 35 s (161 irreducible k-points) on 4 vCPUs (Intel Xeon).", "Together these used 17 vCPU-minutes."]}}